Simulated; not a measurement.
{"formula": "BiGa2CrO6", "space_group": "C2/c", "property": "effective masses", "method": {"name": "r²SCAN+U without spin–orbit coupling or phonons, as the bare bands' conductivity masses, averaged over each edge's carriers at 300 K", "program": "The DFT code and BoltzTraP2 26.3.1"}, "notes": ["A carrier's mass is the harmonic mean over directions.", "The distance to the next band is the least at one k-point, among the states within 0.1 eV of the edge.", "Spin–orbit coupling on its heavy atoms can change the masses markedly.", "The moments are held in their order, which a real crystal may have lost at 300 K. Another order, even of nearly the same energy, can halve or double a heavy mass.", "These masses can depend strongly on the U, and with the same U two codes differed by a quarter in one of our tests. Real carriers in such a crystal may hop as small polarons, which are left out.", "Coordinates of k are in the reciprocal axes of the conventional cell.", "The remaining notes are on the crystal's structure and ground state.", "In our tests on oxides, the gap in r²SCAN with a U missed measured ones by 0.5 eV on average, and was about as often too wide as too narrow.", "r²SCAN+U can choose the wrong magnetic order, or give one to a crystal that really has none."], "caution": "Some of these results are doubtful; see the notes after them.", "structure": {"cell": {"a": 9.449, "b": 9.845, "c": 5.391, "beta": 96.79}, "sites": [["Bi", "4e", 0, 0.1133, 0.25], ["Ga", "8f", 0.1855, 0.4068, 0.3105], ["Cr", "4e", 0, 0.7082, 0.25], ["O", "8f", 0.102, 0.2788, 0.0914], ["O", "8f", 0.1254, 0.1439, 0.6371], ["O", "8f", 0.1405, 0.4311, 0.6374]], "relaxed_in": "r²SCAN+U (U = 1 eV on Cr)", "starting_structure": "a calculated one from the Alexandria database"}, "values": {"electron_mass_mₑ": 2.7, "electron_masses_by_direction_mₑ": {"at 27° from c": 1.5, "along b": 3.9, "at 3° from [101]": 4.7}, "electron_density_of_states_mass_mₑ": 4.1, "effective_density_of_conduction_states_at_300_K_per_cm3": 2.1e+20, "conduction_bottom_at": "Γ", "distance_to_the_next_conduction_band_of_its_spin_eV": 0.51, "hole_mass_mₑ": 6.9, "hole_masses_by_direction_mₑ": {"along b": 4.7, "at 18° from the normal to the bc plane": 7.6, "at 18° from c": 11}, "hole_density_of_states_mass_mₑ": 11, "effective_density_of_valence_states_at_300_K_per_cm3": 8.5e+20, "valence_top_at": "near k = (0.04, 1, −0.12)", "distance_to_the_next_valence_band_of_its_spin_eV": 0.0}, "ground_state": {"method": "r²SCAN+U", "program": "dft", "energy_above_hull_meV_per_atom": 99, "magnetic_order": "antiferromagnetic"}, "notes_on_the_results": {"notes": ["HSE06 puts the conduction bottom at zone-boundary point k = (0.5, 0.5, 0), so the electrons' masses may differ from these.", "HSE06 puts the valence top at zone-boundary point k = (0.5, 0.5, −0.5), so the holes' masses may differ from these."], "on_the_method": {"known_error": "We have no test on magnets or on bands as narrow as its holes', whose masses depend strongly on the functional and the U, and whose real carriers often hop as small polarons."}}, "run_times": {"this_property": ["r²SCAN+U single point with band energies, 6 runs (20 atoms, 160 k-points, spin-polarised): from 29 s (bands at 1 k-point) to 2.2 min (bands at 320 k-points) on 16 vCPUs (AMD EPYC), summing to 7.8 min.", "BoltzTraP2, band interpolation and Boltzmann transport (20 atoms, 10 bands, 583 irreducible k-points): 8 s on 4 vCPUs (AMD EPYC).", "Together these used 2.1 vCPU-hours."]}}